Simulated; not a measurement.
{"formula": "CaAg11Zn", "space_group": "C2/m", "property": "vacancy", "of": {"defect": "Ag vacancy", "site": ["Ag", "8j", 0.1655, 0.1757, 0.3533], "charge": 0}, "method": {"name": "r²SCAN supercell, relaxed in a fixed cell", "program": "dft", "known_error": "In 25 pure metals the vacancy's energy was 0.3 eV from the measured one on average and up to 1.1 eV off; no alloy or metallic compound was checked, and of magnetic compounds only two oxides, whose O vacancies were 0.3 and 0.9 eV too high."}, "notes": ["It is in a supercell of 52 atoms that repeats every 10.8 Å.", "An element's sites are numbered in the order in which the structure lists them."], "caution": "Some of these results are doubtful; see the notes after them.", "structure": {"cell": {"a": 5.402, "b": 13.406, "c": 7.116, "beta": 110.1}, "sites": [["Ca", "2a", 0, 0, 0], ["Ag", "2c", 0, 0, 0.5], ["Ag", "4e", 0.25, 0.25, 0], ["Ag", "8j", 0.0968, 0.3932, 0.2212], ["Ag", "8j", 0.1655, 0.1757, 0.3533], ["Zn", "2d", 0, 0.5, 0.5]], "relaxed_in": "r²SCAN", "starting_structure": "a calculated one from the Alexandria database"}, "values": {"formation_energy_with_its_atom_put_in_its_element_eV": 0.67, "the_same_with_no_atom_moved_eV": 0.74, "element_as": "fcc Ag (space group Fm-3m)", "change_of_net_moment_muB": 0.0}, "ground_state": {"method": "r²SCAN", "program": "dft", "energy_above_hull_meV_per_atom": 19, "magnetic_order": "none"}, "notes_on_the_results": {"notes": ["Of the sites that DFT relaxed, the cheapest is Ag4.", "Relaxing moves the nearest atoms: 11 Ag by between 0.29 Å inwards and 0.05 Å outwards; 1 Zn by 0.07 Å outwards; 1 Ca by 0.03 Å inwards.", "A learned potential (PET-OMat) gave DFT its first guesses, and found no other low minimum by pushing the atoms around this vacancy. Also relaxed: Ag2, at the same energy (its largest move is Ag's 0.17 Å); Ag1, 0.09 eV higher (its largest move is Ag's 0.11 Å); Ag3, 0.18 eV higher (its largest move is Ag's 0.18 Å). Part of that comparison is only on the relaxation's coarser k-points.", "The crystal lies above a mixture that has elemental Ag, so Ag's chemical potential in it may be above the element's, which would raise the energy by as much."]}, "run_times": {"this_property": ["The learned potential PET-OMat, relaxations of a supercell with a vacancy (51 atoms, 4 defect positions): 43 s on 16 vCPUs (AMD EPYC).", "r²SCAN relaxation in a fixed cell, 5 runs (18 k-points): from 22 s to 66 s (both of those: 51 atoms, 3 steps) on 16 vCPUs, summing to 4.1 min.", "r²SCAN single point, 16 runs: from 17 s (51 atoms, 18 k-points) to 8.9 min (51 atoms, 180 k-points) on 16 vCPUs, summing to 28 min.", "r²SCAN single point (13 atoms, 72 k-points): 18 s on 4 vCPUs (AMD EPYC).", "Together these used 8.6 vCPU-hours.", "Its runs, timed or not, include those on the perfect crystal, but not any shared ones behind its element's energy."]}}